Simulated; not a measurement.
{"formula": "Au4SnP10", "space_group": "R3m", "property": "Mössbauer parameters", "of": {"nucleus": "197Au"}, "method": {"name": "r²SCAN", "program": "dft", "known_error": "Those of linear gold(I) were 11 to 38% too small, and those of square-planar gold(III) up to 1.9 mm/s off, most of all where the measured one is near zero."}, "notes": ["Spin–orbit coupling is left out, which can move the gradients at and beside Au and Sn. In our tests it moved some heavy elements' by next to nothing, and Bi's in Bi₂Se₃ by over half."], "values": {"sites": {"Au1": {"isomer_shift_mm_per_s": null, "quadrupole_splitting_mm_per_s": -0.31, "Vzz_1e21_V_per_m2": -2.94, "asymmetry": 0, "Vzz_axis": "along c (towards a neighbouring P)"}, "Au2": {"isomer_shift_mm_per_s": null, "quadrupole_splitting_mm_per_s": 2.04, "Vzz_1e21_V_per_m2": 18.7, "asymmetry": 0.43, "Vzz_axis": "at 62° to its shortest bond (to P)"}}}, "structure": {"cell": {"a": 7.433, "c": 18.408}, "sites": [["Au", "3a", 0, 0, 0], ["Au", "9b", 0.143, 0.857, 0.4637], ["Sn", "3a", 0, 0, 0.58], ["P", "3a", 0, 0, 0.1301], ["P", "9b", 0.1575, 0.8425, 0.3315], ["P", "9b", 0.1734, 0.8266, 0.8351], ["P", "9b", 0.1739, 0.8261, 0.9541]], "relaxed_in": "r²SCAN", "starting_structure": "a calculated one, made by putting other elements into a structure from the Materials Project or the Crystallography Open Database and relaxing it with the learned potential PET-OMat"}, "ground_state": {"method": "r²SCAN", "program": "dft", "energy_above_hull_meV_per_atom": 1, "magnetic_order": "none"}, "notes_on_the_results": {"notes": ["The parameters are for atoms at rest. Velocities are for the γ ray of 77.3 keV. The splitting has the sign of eQVzz, for the ground level's tabulated quadrupole moment Q of +547 mb (Stone, IAEA, INDC(NDS)-0833, 2021). A site's number counts its element's sites in the structure's order.", "At Au1 the isomer shift comes out as +1.40 mm/s.", "At Au2 the isomer shift comes out as +0.80 mm/s.", "By Löwdin's projections in the DFT code, Au1's d orbitals hold 9.62 electrons, and dxy + dx²−y² − (dxz + dyz)/2 − dz² is 0.00, with z along the axis of Vzz; Au2's d orbitals hold 9.64 electrons, and dxy + dx²−y² − (dxz + dyz)/2 − dz² is −0.03, with z along the axis of Vzz. These counts move charge from anions to cations, so they compare only between sites with like neighbours, and to about 0.03 electron. A positive imbalance makes Vzz more positive, but uneven p orbitals, which aren't counted, often outweigh it.", "The isomer shift is against a source in Pt, from the density at the nucleus by a straight line that is fitted to the measured shifts of 12 sites. It misses those by nearly a fifth of their range, so the shift isn't given as a value."]}, "run_times": {"this_property": ["r²SCAN single point with electric field gradients (15 atoms, 9×9×9 k-mesh): 1.8 min on 4 vCPUs (Intel Xeon).", "r²SCAN single point with electric field gradients on a coarser k-mesh as a check (15 atoms, 7×7×7 k-mesh): 85 s on 4 vCPUs (Intel Xeon).", "r²SCAN single point (15 atoms, 7×7×7 k-mesh): 17 s on 16 vCPUs (AMD EPYC).", "Together these used 17 vCPU-minutes."]}}